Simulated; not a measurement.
{"material": "amorphous Zr₆₂B₃₈", "nominal_atomic_percent": {"B": 38.0, "Zr": 62.0}, "how_its_cells_were_made": "The learned potential PET-MAD-S 1.6 cooled 6 melts of about 100 atoms (starting temperature 3700 to 4000 K) at 100 to 110 K/ps, with its pressure corrected to DFT's, to 45% of their starting temperature, and then to 300 K in a few ps. VASP, in r²SCAN at one k-point, without spin, then relaxed each glass's atoms and volume at 0 K. So fast a quench leaves more disorder than a real glass has, and the composition may really crystallise or unmix.", "cell": "Number 6 of 6. One cell's values scatter about the glass's.", "atoms_in_the_cell": {"B": 38, "Zr": 62}, "structure": {"method": "A learned potential's quench, relaxed in r²SCAN by VASP.", "cubic_cell_side_angstrom": 11.843, "positions_angstrom": {"B": [[8.09, 4.54, 7.74], [4.76, 4.35, 8.46], [1.38, 8.34, 7.3], [3.65, 0.25, 0.21], [11.29, 11.47, 10.58], [2.48, 0.93, 11.01], [7.41, 9.14, 4.4], [4.0, 2.58, 5.34], [7.05, 1.43, 2.15], [11.45, 0.11, 0.51], [5.14, 4.38, 10.13], [7.55, 7.43, 4.11], [4.6, 7.85, 9.96], [1.12, 6.81, 1.29], [3.82, 11.43, 7.38], [7.73, 8.28, 9.45], [2.28, 9.9, 4.17], [10.74, 11.56, 3.99], [8.4, 1.98, 1.24], [6.26, 8.06, 10.62], [6.96, 0.13, 9.41], [9.06, 6.7, 3.32], [9.47, 6.48, 1.64], [9.89, 10.55, 10.1], [10.4, 9.27, 7.08], [10.41, 9.94, 3.65], [0.16, 4.5, 10.48], [1.43, 6.04, 2.85], [6.42, 10.04, 1.41], [6.55, 8.31, 0.62], [4.44, 3.99, 4.54], [10.01, 3.47, 4.85], [0.79, 8.46, 0.95], [6.05, 4.26, 3.9], [2.44, 1.99, 9.7], [9.4, 8.78, 10.09], [11.59, 7.97, 6.91], [8.09, 0.87, 8.41]], "Zr": [[3.96, 2.79, 11.59], [9.7, 4.06, 0.46], [9.51, 7.09, 8.18], [9.83, 4.31, 9.37], [8.81, 11.05, 5.27], [2.3, 7.45, 11.02], [6.4, 11.3, 3.61], [1.71, 7.16, 5.18], [1.55, 0.07, 8.53], [11.68, 9.27, 9.09], [5.01, 6.31, 4.9], [8.57, 10.29, 8.2], [8.24, 6.8, 11.39], [11.42, 7.81, 2.87], [10.68, 0.38, 8.24], [3.85, 6.9, 7.77], [1.96, 1.41, 1.67], [6.87, 8.15, 6.46], [4.99, 6.29, 11.77], [6.06, 0.53, 6.86], [11.48, 1.62, 5.17], [11.2, 6.71, 11.4], [3.78, 10.99, 2.51], [8.44, 8.75, 2.23], [1.14, 4.45, 0.96], [6.69, 3.63, 0.44], [2.92, 9.45, 8.74], [4.54, 9.55, 11.74], [3.78, 2.19, 7.74], [2.69, 8.21, 2.39], [10.75, 4.96, 3.21], [2.76, 0.5, 5.16], [0.3, 2.0, 10.9], [8.29, 5.35, 5.4], [6.0, 3.82, 6.37], [0.6, 10.71, 2.56], [6.7, 2.72, 9.24], [0.64, 2.98, 8.1], [8.98, 11.65, 2.07], [4.09, 9.59, 5.66], [10.93, 2.0, 2.08], [8.93, 2.46, 6.85], [6.54, 6.06, 8.91], [10.57, 9.65, 0.3], [1.62, 10.59, 11.55], [5.72, 9.59, 8.71], [7.1, 5.81, 2.31], [2.68, 4.56, 9.85], [6.16, 0.54, 0.28], [0.3, 10.12, 5.69], [4.91, 2.2, 3.03], [1.94, 3.68, 4.04], [4.44, 0.2, 9.73], [9.12, 0.96, 10.86], [2.88, 4.55, 6.59], [11.21, 5.07, 6.21], [0.69, 6.26, 8.5], [5.55, 8.36, 2.94], [8.1, 2.72, 3.67], [3.92, 5.1, 2.39], [9.71, 8.04, 5.21], [7.64, 10.06, 11.13]]}}, "density": {"method": "The volume that VASP's r²SCAN gave after the learned potential's quench.", "known_error": "Against 31 measured amorphous metals it was 3% high on average, and its root-mean-square error in a change was 9%.", "g_per_cm3": 6.06}, "resistivity": {"method": "Calculated by the Kubo–Greenwood formula, in r²SCAN without spin, by our plane-wave PAW DFT code, at 500 eV on a shifted 3×3×3 mesh. The formula's delta function is broadened to a half-width of 0.1 eV at 1/e of its height. The conductivity is averaged over the axes. The structure is VASP's relaxed one, with no thermal motion, so the temperature enters only by the Fermi function. Spin–orbit coupling, localisation beyond the cell, and a real sample's impurities, voids and surfaces are left out.", "known_error": "It narrowly missed our bar on 93 measured amorphous metals with under 40% of Mn, Fe and Co. It was about 10% low on average, and the root-mean-square error of the logarithm was 26% (32% among films), against 53% for one constant. By a split made afterwards, the 71 that are based on transition metals give 21% against 28%, with 83% of clearly different pairs in the right order, where our bar is 85%. All ten that measure over 300 µΩ cm came out at 0.4 to 0.7 of that. Only one of the 93 held nitrogen, and none was a boride or phosphide of an early transition metal.", "cautions": ["Some of these results are doubtful; see the notes after them."], "at_300_k_microohm_cm": 210.0, "at_other_broadenings_microohm_cm": {"0.05 eV": 216.0, "0.2 eV": 201.0, "0.4 eV": 186.0}, "notes_on_the_results": {"cautions": ["In this cell, the program found no broadening at which the conductivity is level at 300 K.", "The ten checked alloys that were calculated at over 200 µΩ cm came out at 0.5 to 1.4 of their measured values, and mostly too low."]}}, "density_of_states": {"method": "Our sums over the same levels, in r²SCAN without spin, by our plane-wave PAW DFT code, each broadened by exp(−x²/s²) with s = 0.15 eV, and counting both spins.", "known_error": "It wasn't checked against measurements. A measured Sommerfeld coefficient is larger than the bare one, by the electrons' coupling to vibrations and spins.", "at_the_fermi_level_per_ev_and_atom": 0.65}, "run_times": ["r²SCAN ground state and Kubo–Greenwood sums in our DFT code (100 atoms): 167 s on 16 vCPUs (AMD EPYC)."]}